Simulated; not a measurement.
{"material": "VAu₂ on CdS(000-1)", "family": "metallic compounds on III–V and II–VI semiconductors", "design": {"semiconductor": "CdS", "face": "(000-1)", "contact": "VAu2"}, "method": "Our DFT code. The contact is strained by up to 7% to fit the semiconductor's face, in up to eight orientations. For each, the learned potential PET-MAD searches where the two crystals end and how their outer atoms lie. Cells are ranked by its interface energy plus its energy for straining 1 nm of the contact. The lowest four, of those within 0.4 J/m² of the lowest, are relaxed in r²SCAN with PAW at 480 eV. Each alternates semiconductor and contact, with no vacuum and two interfaces, which are searched separately. Unless the face is polar, its barrier is the mean of the two. The electrostatic potential in the semiconductor's middle places the bulk's HSE06 band edges against r²SCAN's Fermi level, and the result is the mean over the cells. A cell's k-mesh is shifted to leave out the zone's centre and its other high-symmetry points, so that r²SCAN's narrow gap holds the Fermi level back less. VASP supplied the edges' small steps from the k-mesh to the true extrema, and the valence edge's rise by spin–orbit coupling.", "check_against_measurements": {"summary": "This method failed its comparison with measurements on such contacts. Against 47 published barriers of cleanly laid contacts on III–V crystals, nearly all pure metals and two on an antimony-covered face, it was 0.30 eV off (root mean square), and 0.19 eV too low on average. The difference between two contacts on one crystal was 0.22 eV off, which is worse than the 0.17 eV of predicting none, though the difference between two semiconductors under one metal did beat that. These compounds, the ordered alloys and interface energies are unchecked. So these values are this method's, and aren't known to be a real contact's.", "properties": {}}, "no_result": "1 of its 1 cells gave no result, as their electrons didn't reach self-consistency, their distances or energies were impossible, or their runs were lost.", "run_times": ["structure search with the learned potential PET-MAD (115 atoms): 827 s on 16 vCPUs (AMD EPYC).", "r²SCAN relaxation in our DFT code (115 atoms): 960 s on 16 vCPUs (Intel Xeon)."]}